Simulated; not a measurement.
{"title": "Ligand exchange on a hydrogen-ended face, on Si(100)-(2×1), with one H on each dimer atom: MgCp₂ binds at Si–H and loses Cp as CpH", "sort": "ligand exchange on a hydrogen-ended face", "process": "Steps of this sort occur in a precursor's half-cycle of atomic layer deposition. These molecules and this surface are one of many combinations that were calculated for comparison, and need not be a working process.", "equation": "Si–H* + MgCp₂ → Si–Mg(C₅H₅)* + CpH", "notation": "A star marks what is bound to the surface. Cp is cyclopentadienyl.", "surface": "Si(100)-(2×1), with one H on each dimer atom", "molecules": ["MgCp₂, bis(cyclopentadienyl)magnesium", "CpH, cyclopentadiene"], "series": [{"series": "on several surfaces: MgCp₂ binds at X–H and loses Cp as CpH", "what_changes": "the surface", "here": "Si(100)-(2×1), with one H on each dimer atom"}, {"series": "on Si(100)-(2×1), with one H on each dimer atom: M(C₅H₅)₂ binds at Si–H and loses Cp as CpH", "what_changes": "the central atom M", "here": "Mg"}, {"series": "on Si(100)-(2×1), with one H on each dimer atom: MgL₂ binds at Si–H and loses L as HL", "what_changes": "the ligand L", "here": "Cp"}], "method": {"slab": "The slab was cut from the bulk crystal, with 7 atomic layers and an H-capped back. The lowest 2 layers and their H are held. The cell has r²SCAN+rVV10's own lattice constants. This is the flat monohydride, whereas a wafer that was last cleaned in HF is rougher and richer in H. For this record DFT relaxed all but the 32 held atoms of the slab's 80 (Si₅₆H₂₄), in a periodic cell of 10.87 by 10.87 Å at 90° (1.18 nm²) that is 30 Å high.", "dft": "Plane-wave PAW DFT in our DFT code, with a cutoff of 510 eV (around which the plane waves fade out), a 2×2 mesh of k-points shifted from Γ by 0.5 and 0.5 of a step, Gaussian smearing of 0.01 eV and a dipole correction. Each gas is one molecule in a box, at the same cutoff. Structures were converged on r²SCAN+rVV10's own forces, to 0.03 eV/Å unless a doubt says otherwise, by our optimiser, in which a learned potential only chooses the next point. Each energy is then a single point with a search for lower electronic states, magnetic ones included. The values in HSE06-D3(BJ), rev-vdW-DF2, RPBE and ωB97M-V are such single points on r²SCAN+rVV10's structures, and not those methods' own minima or saddles. RPBE has no dispersion term, so can put a state that dispersion binds, as it does a large adsorbed molecule, far too high.", "search": "Paths were searched with the potential PET-MAD (PET-MAD-S 1.6, learned from r²SCAN without spin), with D3(BJ) added. From 2 choices of reacting atoms it relaxed 219 poses with the bonds half made, tried to climb from 31 of them to saddles, and drove the bonds from 20 other starts, and found 51 paths, repeats included. A second learned potential made 145 further searches for saddles and relaxed 200 poses of the adsorbed gas. The path that is given began as the second potential's proposal. 6 of the lowest paths were then tried in DFT. The record gives one that runs downhill from the gas if there is one, and otherwise the lowest, preferring those without side reactions. Each saddle has a negative curvature in DFT, and was followed down on both sides. A lower path, or another reaction altogether, may exist. Any barrier between the gas and the path's start wasn't searched for in DFT.", "zero_point_terms": "They are harmonic, from the vibrations of 17 atoms at and around the reacting bonds, with all the others held. Each is for r²SCAN+rVV10's own states, and needn't suit a method whose value is between others. None is given for a value whose free molecule isn't wholly among those atoms.", "warnings": "The optimiser's points go through the program's interface for dynamics, which can warn of a trajectory's energy whenever the search jumps to an unrelated structure. A real change of electronic state at a given structure shows against its single point, and is then listed as a doubt."}, "known_errors": ["This sort of step hasn't been checked against measurements. Where 17 of our saddles' energies from the gas were set against experiments, mostly for small molecules on silicon and metals, r²SCAN+rVV10 was off by 0.38 eV on average (70% of their mean size), and too low in 16. On the same structures the error was 0.30 eV (55%) in rev-vdW-DF2, 0.28 eV (51%) in RPBE.", "In 97 random steps of this kind, searched with one potential, a second search with twice the tries found a path more than 0.1 eV lower, or one with no barrier, in 16, where barriers averaged 0.9 eV. Three slower ones hadn't ended, and neither search can find a mechanism that wasn't among its routes.", "On our structures, mostly of non-metals, VASP's single points repeated 133 of r²SCAN+rVV10's barriers to 0.008 eV on average (1% of their mean size), and 159 reaction energies to 0.012 eV (1%). A finer k-mesh moved such values by under 0.01 eV on average (under 1%), and by 0.17 eV at most.", "Energies are electronic ones, extrapolated to no smearing, with no zero-point, thermal or entropy terms and no spin–orbit coupling. They hold for this slab and coverage, and the slab's size wasn't varied for this case."], "reacting_bonds": {"site_and_mechanism": "at a SiH bonded to three Si, with that group's own hydrogen", "bonds_to_form": ["H79–C82", "Mg81–Si55"], "bonds_to_break": ["Si55–H79"], "bonds_free_to_break_or_stay": ["Mg81–C82", "Mg81–C83", "Mg81–C84", "Mg81–C85", "Mg81–C86"]}, "outcome": "One saddle was found on the path.", "values": [{"quantity": "barrier", "definition": "The energy of the saddle less that of the adsorbed complex. The path itself starts 0.04 eV above the latter, and no barrier between those two was calculated.", "eV": {"r²SCAN+rVV10": 1.35, "HSE06-D3(BJ)": 1.31, "rev-vdW-DF2": 1.24, "RPBE": 1.51, "ωB97M-V": 1.67}, "agreement": "The slab's 4 methods with dispersion span 0.43 eV, or 32% of r²SCAN+rVV10's value.", "zero_point_term_to_add_eV": {"r²SCAN+rVV10": -0.07}}, {"quantity": "saddle's energy from the gas", "definition": "The energy of the saddle less that of the reactants apart. It's negative where the saddle lies below the gas's level.", "eV": {"r²SCAN+rVV10": 0.87, "HSE06-D3(BJ)": 0.69, "rev-vdW-DF2": 0.77, "RPBE": 1.87, "ωB97M-V": 1.07}, "agreement": "The slab's 4 methods with dispersion agree on the sign, and span 0.38 eV, or 44% of r²SCAN+rVV10's value. RPBE, without dispersion, has the same sign as r²SCAN+rVV10."}, {"quantity": "reverse barrier", "definition": "The energy of the saddle less that of the path's end.", "eV": {"r²SCAN+rVV10": 0.56, "HSE06-D3(BJ)": 0.68, "rev-vdW-DF2": 0.59, "RPBE": 0.76, "ωB97M-V": 0.9}, "agreement": "The slab's 4 methods with dispersion span 0.34 eV, or 61% of r²SCAN+rVV10's value.", "zero_point_term_to_add_eV": {"r²SCAN+rVV10": -0.15}}, {"quantity": "largest rise", "definition": "Each method's own largest rise from one state to a later one, between the reactants and the products, among the states that it calculated. In r²SCAN+rVV10 it's from the adsorbed complex to the saddle.", "eV": {"r²SCAN+rVV10": 1.35, "HSE06-D3(BJ)": 1.31, "rev-vdW-DF2": 1.24, "RPBE": 1.87, "ωB97M-V": 1.67}, "agreement": "The slab's 4 methods with dispersion span 0.43 eV, or 32% of r²SCAN+rVV10's value.", "zero_point_term_to_add_eV": {"r²SCAN+rVV10": -0.07}}, {"quantity": "adsorption energy", "definition": "The energy of the adsorbed complex less that of the reactants apart. It's negative where the gas binds, before it reacts. Only places near the reacting sites were searched.", "eV": {"r²SCAN+rVV10": -0.48, "HSE06-D3(BJ)": -0.62, "rev-vdW-DF2": -0.47, "RPBE": 0.35, "ωB97M-V": -0.6}, "agreement": "The slab's 4 methods with dispersion agree on the sign, and span 0.15 eV, or 31% of r²SCAN+rVV10's value. RPBE, without dispersion, has the opposite sign to r²SCAN+rVV10."}, {"quantity": "reaction energy", "definition": "The energy of the products apart less that of the reactants apart. It's negative where the step releases energy. The surface after was relaxed from this path's end, and may not be in its lowest form.", "eV": {"r²SCAN+rVV10": 0.72, "HSE06-D3(BJ)": 0.46, "rev-vdW-DF2": 0.51, "RPBE": 0.56, "ωB97M-V": 0.62}, "agreement": "The slab's 4 methods with dispersion agree on the sign, and span 0.26 eV, or 36% of r²SCAN+rVV10's value. RPBE, without dispersion, has the same sign as r²SCAN+rVV10."}, {"quantity": "reaction energy before anything leaves", "definition": "The energy of the path's end less that of the reactants apart.", "eV": {"r²SCAN+rVV10": 0.3, "HSE06-D3(BJ)": 0.01, "rev-vdW-DF2": 0.18, "RPBE": 1.11, "ωB97M-V": 0.17}, "agreement": "The slab's 4 methods with dispersion agree on the sign, and span 0.29 eV, or 97% of r²SCAN+rVV10's value. RPBE, without dispersion, has the same sign as r²SCAN+rVV10."}, {"quantity": "desorption energy of what leaves", "definition": "The energy of the products apart less that of the path's end. It includes the surface's relaxation afterwards, and no barrier to it was searched for.", "eV": {"r²SCAN+rVV10": 0.41, "HSE06-D3(BJ)": 0.45, "rev-vdW-DF2": 0.33, "RPBE": -0.54, "ωB97M-V": 0.46}, "agreement": "The slab's 4 methods with dispersion agree on the sign, and span 0.13 eV, or 32% of r²SCAN+rVV10's value. RPBE, without dispersion, has the opposite sign to r²SCAN+rVV10.", "zero_point_term_to_add_eV": {"r²SCAN+rVV10": -0.04}}], "rate_constants": {"about": "log₁₀ of rates in s⁻¹ over one saddle at one site, by harmonic transition-state theory. Each takes its method's energies, and r²SCAN+rVV10's quantum vibrations of the atoms that the zero-point terms cover, with those under 50 cm⁻¹ raised to that. The spread is that of the methods with dispersion. It isn't the whole error, since tunnelling, other paths, anharmonic motion and the other atoms' entropy are left out. None is given where a barrier is too low for the theory, or from a molecule that the method binds by under 3kT. They haven't been checked against measurements, and aren't rates of growth or etching.", "tables": [{"of": "From the adsorbed complex over the saddle. The molecule can desorb instead, so this doesn't rank gases by how readily they react.", "rates": [{"celsius": 100, "log10_per_second": {"r²SCAN+rVV10": -4.6, "HSE06-D3(BJ)": -4.1, "rev-vdW-DF2": -3.2, "RPBE": null, "ωB97M-V": -8.9}, "spread_in_decades": 5.7}, {"celsius": 200, "log10_per_second": {"r²SCAN+rVV10": -0.9, "HSE06-D3(BJ)": -0.5, "rev-vdW-DF2": 0.2, "RPBE": null, "ωB97M-V": -4.3}, "spread_in_decades": 4.5}, {"celsius": 300, "log10_per_second": {"r²SCAN+rVV10": 1.5, "HSE06-D3(BJ)": 1.9, "rev-vdW-DF2": 2.5, "RPBE": null, "ωB97M-V": -1.3}, "spread_in_decades": 3.8}, {"celsius": 400, "log10_per_second": {"r²SCAN+rVV10": 3.2, "HSE06-D3(BJ)": 3.5, "rev-vdW-DF2": 4.0, "RPBE": null, "ωB97M-V": 0.8}, "spread_in_decades": 3.2}]}, {"of": "Backwards from the path's end over the saddle. The molecule can desorb instead, so this doesn't rank gases by how readily they react.", "rates": [{"celsius": 100, "log10_per_second": {"r²SCAN+rVV10": 6.8, "HSE06-D3(BJ)": 5.2, "rev-vdW-DF2": 6.4, "RPBE": null, "ωB97M-V": 2.2}, "spread_in_decades": 4.6}, {"celsius": 200, "log10_per_second": {"r²SCAN+rVV10": 8.0, "HSE06-D3(BJ)": 6.7, "rev-vdW-DF2": 7.7, "RPBE": null, "ωB97M-V": 4.3}, "spread_in_decades": 3.7}, {"celsius": 300, "log10_per_second": {"r²SCAN+rVV10": 8.8, "HSE06-D3(BJ)": 7.7, "rev-vdW-DF2": 8.5, "RPBE": null, "ωB97M-V": 5.8}, "spread_in_decades": 3.0}, {"celsius": 400, "log10_per_second": {"r²SCAN+rVV10": 9.4, "HSE06-D3(BJ)": 8.5, "rev-vdW-DF2": 9.1, "RPBE": null, "ωB97M-V": 6.8}, "spread_in_decades": 2.6}]}]}, "notes": ["A separate search over sites and conformers found no product of this equation alone that lies more than 0.05 eV below this path's."], "states": {"about": "All of these are r²SCAN+rVV10's, unless a key names another method. An atom's number is its place in the cell, and a bonded neighbour is any atom within about 1.3 times the sum of the covalent radii, which at a saddle can be a mere contact. Energies count from the surface before the step, with any arriving gas far away. An imaginary wavenumber is from DFT's curvature along a direction that the optimiser's model gave, so its size is a lower limit. Stiff vibrations are the harmonic ones above 1300 cm⁻¹, of the atoms around the reacting bonds alone. Bader's charges are left out where their basins were doubtful, and on a slab with covalent bonds between like atoms, where their signs can mislead. Löwdin's are on another scale, and are too positive by the electrons that their orbitals miss, as their mean shows. A slab's gap and edges are those of the whole thin slab at its k-points, surface states and underside included, so they aren't the material's own. Those points omit Γ, so they can overstate even the slab's gap, and serve only to compare states. Where a molecule has no bound empty level, its LUMO is a state of its box. The dipole is the whole cell's, and is positive where its positive end is on top.", "in_order": [{"state": "the surface before the step", "is": "a minimum", "lengths_Å": {"Si55–H79": 1.49}, "stiff_vibrations_per_cm": [2154, 2161], "bonded_neighbours_Å": {"Si55": "H79 1.49, Si42 2.36, Si47 2.36, Si54 2.41", "H79": "Si55 1.49"}, "loewdin_charges_e": {"Si55": 0.15, "H79": -0.04, "mean of all atoms": 0.04}, "gap_eV": {"r²SCAN+rVV10": 1.69, "HSE06-D3(BJ)": 2.12}, "band_edges_from_the_vacuum_eV": {"r²SCAN+rVV10": {"highest_filled": -5.24, "lowest_empty": -3.56}, "HSE06-D3(BJ)": {"highest_filled": -5.49, "lowest_empty": -3.37}}, "dipole_e_Å": 0.04}, {"state": "the arriving gas", "is": "a molecule of MgC₁₀H₁₀", "lengths_Å": {"Mg81–C82": 2.32, "Mg81–C83": 2.32, "Mg81–C84": 2.32, "Mg81–C85": 2.32, "Mg81–C86": 2.32}, "bonded_neighbours_Å": {"Mg81": "10 C at 2.32 to 2.32", "C82": "H87 1.08, C86 1.42, C83 1.42, Mg81 2.32", "C83": "H88 1.08, C82 1.42, C84 1.42, Mg81 2.32", "C84": "H89 1.08, C85 1.42, C83 1.42, Mg81 2.32", "C85": "H90 1.08, C84 1.42, C86 1.42, Mg81 2.32", "C86": "H91 1.08, C82 1.42, C85 1.42, Mg81 2.32"}, "loewdin_charges_e": {"Mg81": 1.8, "C82": -0.3, "C83": -0.3, "C84": -0.3, "C85": -0.3, "C86": -0.3, "mean of all atoms": 0.04}, "homo_lumo_gap_eV": {"r²SCAN+rVV10": 5.27, "HSE06-D3(BJ)": 5.42}}, {"state": "the adsorbed complex", "is": "a minimum off the path, the lowest that was found with the gas whole, which may lie at another site", "energy_eV": -0.48, "lengths_Å": {"Mg81–C82": 2.33, "Mg81–C83": 2.33, "Mg81–C84": 2.32, "Mg81–C85": 2.32, "Mg81–C86": 2.32, "Mg81–H76": 3.28, "Mg81–H79": 3.29}, "bonded_neighbours_Å": {"H76": "Si52 1.49", "H79": "Si55 1.49", "Mg81": "10 C at 2.32 to 2.33", "C82": "H87 1.08, C86 1.42, C83 1.42, Mg81 2.33", "C83": "H88 1.08, C84 1.42, C82 1.42, Mg81 2.33", "C84": "H89 1.08, C83 1.42, C85 1.42, Mg81 2.32", "C85": "H90 1.08, C86 1.42, C84 1.42, Mg81 2.32", "C86": "H91 1.08, C82 1.42, C85 1.42, Mg81 2.32"}, "loewdin_charges_e": {"H76": -0.07, "H79": -0.07, "Mg81": 1.79, "C82": -0.29, "C83": -0.29, "C84": -0.29, "C85": -0.29, "C86": -0.29, "mean of all atoms": 0.04}, "gap_eV": {"r²SCAN+rVV10": 1.68, "HSE06-D3(BJ)": 2.11}, "dipole_e_Å": 0.13}, {"state": "the path's start", "is": "a minimum", "energy_eV": -0.45, "lengths_Å": {"H79–C82": 2.99, "Mg81–Si55": 4.56, "Si55–H79": 1.49, "Mg81–C82": 2.32, "Mg81–C83": 2.32, "Mg81–C84": 2.32, "Mg81–C85": 2.33, "Mg81–C86": 2.33}}, {"state": "the saddle", "is": "a saddle", "energy_eV": 0.87, "lengths_Å": {"H79–C82": 1.43, "Mg81–Si55": 2.91, "Si55–H79": 1.81, "Mg81–C82": 3.05, "Mg81–C83": 2.87, "Mg81–C84": 2.39, "Mg81–C85": 2.38, "Mg81–C86": 2.85}, "angles_deg": {"Si55–H79–C82": 164, "Mg81–C82–H79": 47, "H79–Si55–Mg81": 53, "C82–Mg81–Si55": 65, "C83–Mg81–Si55": 78, "C84–Mg81–Si55": 107, "C85–Mg81–Si55": 111, "C86–Mg81–Si55": 84}, "imaginary_wavenumber_per_cm": 816, "bonded_neighbours_Å": {"Si55": "H79 1.81, Si47 2.39, Si42 2.39, Si54 2.42, Mg81 2.91", "H79": "Si55 1.81", "Mg81": "C96 2.31, C95 2.33, C92 2.36, C85 2.38, C84 2.39, C94 2.41, C93 2.42, Si55 2.91", "C82": "H87 1.08, C86 1.44, C83 1.44", "C83": "H88 1.08, C84 1.38, C82 1.44", "C84": "H89 1.08, C83 1.38, C85 1.45, Mg81 2.39", "C85": "H90 1.08, C86 1.38, C84 1.45, Mg81 2.38", "C86": "H91 1.08, C85 1.38, C82 1.44"}, "loewdin_charges_e": {"Si55": -0.22, "H79": 0.08, "Mg81": 1.62, "C82": -0.22, "C83": -0.16, "C84": -0.28, "C85": -0.27, "C86": -0.17, "mean of all atoms": 0.04}, "gap_eV": {"r²SCAN+rVV10": 1.67, "HSE06-D3(BJ)": 2.1}, "dipole_e_Å": 0.23}, {"state": "the path's end", "is": "a minimum", "energy_eV": 0.3, "lengths_Å": {"H79–C82": 1.1, "Mg81–Si55": 2.64, "Si55–H79": 3.13, "Mg81–C82": 3.37, "Mg81–C83": 2.57, "Mg81–C84": 2.82, "Mg81–C85": 3.61, "Mg81–C86": 3.88}, "bonded_neighbours_Å": {"Si55": "Si42 2.38, Si47 2.38, Si54 2.43, Mg81 2.64", "H79": "C82 1.10", "Mg81": "C94 2.33, C95 2.35, C93 2.35, C92 2.38, C96 2.38, C83 2.57, Si55 2.64", "C82": "H79 1.10, H87 1.10, C86 1.49, C83 1.50", "C83": "H88 1.08, C84 1.36, C82 1.50, Mg81 2.57", "C84": "H89 1.08, C83 1.36, C85 1.45", "C85": "H90 1.08, C86 1.35, C84 1.45", "C86": "H91 1.08, C85 1.35, C82 1.49"}, "loewdin_charges_e": {"Si55": -0.43, "H79": 0.21, "Mg81": 1.55, "C82": -0.26, "C83": -0.24, "C84": -0.13, "C85": -0.15, "C86": -0.09, "mean of all atoms": 0.04}, "gap_eV": {"r²SCAN+rVV10": 1.68, "HSE06-D3(BJ)": 2.11}, "dipole_e_Å": 0.49}, {"state": "the surface after the step", "is": "a minimum", "lengths_Å": {"Mg81–Si55": 2.55}, "stiff_vibrations_per_cm": [2135], "bonded_neighbours_Å": {"Si55": "Si42 2.36, Si47 2.36, Si54 2.42, Mg81 2.55", "Mg81": "C94 2.30, C93 2.30, C95 2.30, C92 2.31, C96 2.31, Si55 2.55"}, "loewdin_charges_e": {"Si55": -0.45, "Mg81": 1.51, "mean of all atoms": 0.04}, "gap_eV": {"r²SCAN+rVV10": 1.69, "HSE06-D3(BJ)": 2.12}, "band_edges_from_the_vacuum_eV": {"r²SCAN+rVV10": {"highest_filled": -4.94, "lowest_empty": -3.24}, "HSE06-D3(BJ)": {"highest_filled": -5.19, "lowest_empty": -3.07}}, "dipole_e_Å": 0.24}, {"state": "the leaving gas", "is": "a molecule of C₅H₆", "lengths_Å": {"H79–C82": 1.1}, "bonded_neighbours_Å": {"H79": "C82 1.10", "C82": "H87 1.10, H79 1.10, C86 1.50, C83 1.50", "C83": "H88 1.08, C84 1.35, C82 1.50", "C84": "H89 1.08, C83 1.35, C85 1.46", "C85": "H90 1.08, C86 1.35, C84 1.46", "C86": "H91 1.08, C85 1.35, C82 1.50"}, "loewdin_charges_e": {"H79": 0.23, "C82": -0.28, "C83": -0.14, "C84": -0.14, "C85": -0.14, "C86": -0.14, "mean of all atoms": 0.04}, "homo_lumo_gap_eV": {"r²SCAN+rVV10": 4.15, "HSE06-D3(BJ)": 5.0}}]}, "structures": {"about": "Positions in Å of the reacting groups and the atoms that hold them, with the vacuum along +z. The slab is periodic in its plane, so two bonded atoms may be printed a cell apart. The minima and saddles are r²SCAN+rVV10's.", "the path's start": "Si42 6.87 9.43 13.72; Si47 9.59 12.15 13.74; Si54 10.37 8.64 14.94; Si55 8.66 10.35 14.94; H79 8.28 10.70 16.34; Mg81 9.31 12.26 19.03; C82 7.17 12.72 18.25; C83 8.09 13.52 17.51; C84 8.71 14.42 18.42; C85 8.17 14.18 19.71; C86 7.22 13.13 19.60; H87 6.54 11.95 17.84; H88 8.28 13.46 16.45; H89 9.45 15.16 18.16; H90 8.44 14.71 20.61; H91 6.64 12.72 20.41; C92 11.57 11.73 19.11; C93 11.05 11.58 20.42; C94 10.08 10.54 20.39; C95 10.01 10.04 19.07; C96 10.93 10.78 18.28; H97 12.33 12.43 18.81; H98 11.34 12.15 21.29; H99 9.51 10.18 21.24; H100 9.38 9.24 18.72; H101 11.12 10.63 17.23", "the saddle": "Si42 6.93 9.45 13.77; Si47 9.58 12.11 13.79; Si54 10.39 8.59 14.90; Si55 8.72 10.32 15.11; H79 7.55 10.93 16.35; Mg81 9.22 10.73 17.94; C82 6.45 11.57 16.99; C83 7.22 12.71 17.39; C84 7.74 12.46 18.65; C85 7.20 11.20 19.12; C86 6.38 10.69 18.13; H87 5.74 11.55 16.17; H88 7.46 13.56 16.77; H89 8.36 13.13 19.23; H90 7.35 10.78 20.10; H91 5.83 9.76 18.16; C92 11.38 11.25 18.74; C93 10.59 11.11 19.91; C94 10.12 9.78 19.96; C95 10.61 9.08 18.83; C96 11.41 9.99 18.08; H97 11.91 12.14 18.43; H98 10.38 11.89 20.62; H99 9.49 9.36 20.73; H100 10.46 8.04 18.60; H101 11.97 9.75 17.19", "the path's end": "Si42 6.92 9.46 13.78; Si47 9.56 12.10 13.76; Si54 10.35 8.66 14.92; Si55 8.65 10.38 15.13; H79 5.75 10.61 16.30; Mg81 8.72 10.76 17.75; C82 5.39 11.02 17.25; C83 6.40 11.82 18.02; C84 6.43 11.35 19.29; C85 5.56 10.19 19.41; C86 4.95 9.98 18.22; H87 4.55 11.67 16.98; H88 6.83 12.75 17.67; H89 6.98 11.78 20.12; H90 5.42 9.61 20.31; H91 4.23 9.21 17.99; C92 10.72 11.53 18.77; C93 9.72 11.45 19.76; C94 9.34 10.09 19.89; C95 10.12 9.33 18.98; C96 10.98 10.22 18.29; H97 11.23 12.43 18.44; H98 9.33 12.28 20.33; H99 8.61 9.69 20.58; H100 10.07 8.26 18.84; H101 11.69 9.96 17.53"}, "run_times": ["search for the step's paths with the learned potential PET-MAD and D3(BJ) (101 atoms): 2,150 s on 16 vCPUs (AMD EPYC).", "first guesses at the step's saddles with the learned potential PET-MAD and D3(BJ) (101 atoms): 349 s on 16 vCPUs (AMD EPYC).", "searches for saddles and their ends with a learned potential, and not DFT, 3 runs (101 atoms): 6 to 135 s each on one shared H100.", "turning groups about their bonds, with no energies: 2 s on 4 vCPUs (AMD EPYC).", "relaxations with a learned potential, and not DFT, 2 runs (90 to 101 atoms): 35 to 40 s each on one shared H100.", "checks of the proposed structures with the learned potential PET-MAD and D3(BJ), 2 runs (101 atoms): 51 to 159 s each on 8 vCPUs (AMD EPYC, Intel Xeon).", "r²SCAN+rVV10 relaxation in our DFT code, with the learned potential PET-MAD choosing the steps, 10 runs (80 to 101 atoms): 33 to 229 s each on 16 vCPUs (AMD EPYC, AMD EPYC 9755, Intel Xeon, Intel Xeon 6975P-C).", "r²SCAN+rVV10 single point in our DFT code, with a search for lower electronic states, 13 runs (80 to 101 atoms): 61 to 224 s each on 16 vCPUs (AMD EPYC, Intel Xeon).", "r²SCAN+rVV10 relaxation of a molecule in our DFT code, with the learned potential PET-MAD choosing the steps, 3 runs (11 to 21 atoms): 17 to 60 s each on 8 vCPUs (AMD EPYC, Intel Xeon).", "r²SCAN+rVV10 single point of a molecule in our DFT code, with a search for lower electronic states, 3 runs (11 to 21 atoms): 32 to 111 s each on 8 vCPUs (AMD EPYC, Intel Xeon).", "r²SCAN+rVV10 search for saddles and their ends in our DFT code, with the learned potential PET-MAD choosing the steps (101 atoms): 1,351 s on 16 vCPUs (Intel Xeon).", "search for the lowest product with the learned potential PET-MAD and D3(BJ) (101 atoms): 252 s on 16 vCPUs (Intel Xeon).", "rev-vdW-DF2 single point of a molecule in our DFT code, with a search for lower electronic states, 2 runs (11 to 21 atoms): 26 to 42 s each on 8 vCPUs (AMD EPYC, Intel Xeon).", "RPBE single point of a molecule in our DFT code, with a search for lower electronic states, 2 runs (11 to 21 atoms): 13 to 18 s each on 8 vCPUs (AMD EPYC, Intel Xeon).", "HSE06-D3(BJ) single point of a molecule in our DFT code, with a search for lower electronic states (21 atoms): 9 s on one H200.", "ωB97M-V single point of a molecule in our DFT code, with a search for lower electronic states (21 atoms): 17 s on one H200.", "HSE06-D3(BJ) single point of a molecule in our DFT code, with a search for lower electronic states (11 atoms): 31 s on 8 vCPUs (Intel Xeon).", "ωB97M-V single point of a molecule in our DFT code, with a search for lower electronic states (11 atoms): 97 s on 8 vCPUs (Intel Xeon).", "rev-vdW-DF2 single point in our DFT code, with a search for lower electronic states (80 atoms): 32 s on 16 vCPUs (AMD EPYC).", "RPBE single point in our DFT code, with a search for lower electronic states (80 atoms): 24 s on 16 vCPUs (AMD EPYC).", "HSE06-D3(BJ) single point in our DFT code, with a search for lower electronic states (80 atoms): 20 s on one H200.", "ωB97M-V single point in our DFT code, with a search for lower electronic states (80 atoms): 43 s on one H200.", "rev-vdW-DF2 single points on 4 structures in our DFT code, with a search for lower electronic states (101 atoms): 222 s on 16 vCPUs (AMD EPYC).", "RPBE single points on 4 structures in our DFT code, with a search for lower electronic states (101 atoms): 261 s on 16 vCPUs (Intel Xeon).", "HSE06-D3(BJ) single points on 4 structures in our DFT code, with a search for lower electronic states (101 atoms): 2,436 s on 16 vCPUs (Intel Xeon).", "ωB97M-V single points on 4 structures in our DFT code, with a search for lower electronic states (101 atoms): 5,072 s on 16 vCPUs (AMD EPYC).", "r²SCAN+rVV10 force constants by finite differences in our DFT code, 5 runs (80 to 101 atoms): 232 to 2,326 s each on 16 vCPUs (AMD EPYC, Intel Xeon).", "r²SCAN+rVV10 force constants by finite differences in our DFT code, 2 runs (11 to 21 atoms): 336 to 480 s each on 8 vCPUs (Intel Xeon)."]}